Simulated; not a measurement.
{"step": "Al(CH3CH(CH2)CH3)(Cp)* → Al(Cp)* + CH3CH(CH2)CH3*", "abbreviations": {"CH3CH(CH2)CH3": "isobutyl, C4H9", "Cp": "cyclopentadienyl, C5H5"}, "face": "Al₃Ta(110)", "about": "Part of a network of reactions for the thermal atomic layer deposition of Al3Ta on itself. The slab was cut from the crystal at rev-vdW-DF2's lattice (a = 3.846, c = 8.550 Å), and is 8.1 Å thick, with its lowest 57% of atoms held and Al outermost. In rev-vdW-DF2 it had the lowest surface energy of 23 endings of 9 low-index faces that aren't polar, each in its smallest cell, at chemical potentials midway between those of the film's equilibria with its two neighbouring solids. In rev-vdW-DF2's tests of this slab with Cl, CO and an adatom, a finer k-mesh than the energies' moved an energy of adsorption by up to 0.01 eV (0.7%), a wider cell (where the site was the same) by 0.01 eV (0.6%), and more held layers by 0.04 eV (2.3%), where the percentages are of those energies' mean size.", "method": "Plane-wave PAW DFT in our DFT code. rev-vdW-DF2 made the structures and vibrations, from starts that learned potentials proposed, and r²SCAN+rVV10, optB88-vdW and RPBE are single points on those structures. optB88-vdW is close kin to rev-vdW-DF2, so their agreement shows little, and RPBE has no dispersion, so it binds large fragments too weakly. A star marks what is adsorbed. Each fragment is alone in its cell on a clean face, where a film that grows is crowded and rough. Energies are electronic, with no zero-point energy unless they say so. The slab is Al88Ta24, with its lowest 64 atoms held, in a cell of 1.86 nm² by 27.5 Å, with a dipole correction. Its k-mesh is 2×2 shifted for structures and 3×3 shifted for energies, which are extrapolated from a Gaussian smearing of 0.2 eV. Each energy had a search for lower electronic states. rev-vdW-DF2's also tested for a magnet, and the other methods have spin only where it found one. Wavenumbers are with the slab held still, so by the reduced mass the stretch of a bond to one of its atoms is too low, by up to about half where that atom is much the lighter. Reactants and products are each at their lowest found, and apart, from runs that aren't among those timed here. Atoms count as bonded within 1.22 times the sum of their covalent radii plus 0.1 Å, and hollows of different stacking aren't told apart.", "search": "The learned potential PET-MAD began 18 scans and 40 guesses with the bonds half made, and refined the lowest, which it also tried at 24 other places. Another learned potential climbed from 32 copies of the lowest tops. DFT tried 3 of the lowest paths, and a lower one may exist. Moves between sites and conformers are taken to be faster than the step. One calculator jumped between all these structures, which is the likely cause of any warning on its trajectory's energy.", "known_errors": ["Against 15 barriers of small molecules on Ru, Rh, Ir and NiAl, derived from measurements (three are those of functionals that match molecular beams, one of them RPBE), the mean absolute error was 0.41 eV (46% of the mean size) in rev-vdW-DF2, 0.50 (55%) in r²SCAN+rVV10, 0.35 (39%) in optB88-vdW and 0.16 (18%) in RPBE. On average rev-vdW-DF2 put the 7 from the gas 0.56 eV (77%) too low, the 5 splittings on the surface 0.29 eV (31%) too low and the 3 recombinations 0.28 eV (22%) too high. In rev-vdW-DF2, 29 differences between them of over 0.2 eV (0.87 on average) were 58% off, and 86% had the right sign. So rev-vdW-DF2 missed our pass mark (0.2 eV and 25%, with differences under 50% off and 85% right in sign). RPBE met it. Trends between faces are barely tested. No measured case had a halogen, a precursor or a large ligand, or was on Mo or a silicide.", "In all 26 whole reactions that were checked against tabulated enthalpies (of metal halides, carbonyls and RuO₄), all four methods put the way from the gaseous precursor to the film too far uphill, by a mean 1.6 to 1.9 eV a molecule (47% to 57% of the mean size). Their spread doesn't show this error, and how it's shared among the steps is unknown.", "A random 162 steps were searched again on PET-MAD alone, about three times as hard and from another seed. In rev-vdW-DF2 its top was over 0.1 eV lower (about 14% of a typical barrier) in 24, and that much higher in 11. Only 10 of the lower ones were converged saddles that lead to the products, and those were at most 0.5 eV lower.", "As a test of the program alone, VASP made r²SCAN+rVV10 single points on the same structures for 1099 steps of smaller fragments without spin. Its barriers differed from our DFT code's by a mean 0.004 eV (0.6% of their mean size), and by at most 0.03."], "outcome": "The top is a saddle that was converged on DFT's forces, with a negative curvature along its mode. DFT relaxations from its two sides gave the structures before and after it. Those could stop at 0.05 eV/Å, so either may be a shelf and no true minimum. The Al–C distance is already 2.62 Å in the minimum before this saddle, which is past what counts as a bond. ", "top_above_the_reactants_eV": {"rev-vdW-DF2": 0.46, "r²SCAN+rVV10": 0.51, "optB88-vdW": 0.48, "RPBE": 0.5, "range": "0.05 eV, 10% of their mean size (0.05 eV without RPBE)"}, "reaction_energy_eV": {"rev-vdW-DF2": 0.17, "r²SCAN+rVV10": 0.28, "optB88-vdW": 0.15, "RPBE": 0.0, "range": "0.28 eV, 187% of their mean size (0.13 eV without RPBE)", "signs": "too near zero to tell"}, "rates": {"about": "By transition-state theory, at kT/h over the highest in free energy of the top and the two sides, with no tunnelling, diffusion or count of equivalent paths. Where two fragments meet, a constant is per site, and is to be multiplied by both coverages. The adsorbate's atoms vibrate harmonically on a rigid slab, with imaginary modes and those under 50 cm⁻¹ raised to that, which understates the entropy of what is loosely bound.", "°C": [200, 300, 400], "forward": {"rev-vdW-DF2_zero_point_change_to_the_top_eV": -0.05, "rev-vdW-DF2_prefactor_over_the_top_at_300_°C_per_s": "8.0e+12", "log10_rate_constant_per_s": {"rev-vdW-DF2": [8.4, 9.2, 9.8], "r²SCAN+rVV10": [7.9, 8.8, 9.5], "optB88-vdW": [8.3, 9.1, 9.7], "RPBE": [8.0, 8.9, 9.6], "range": [0.5, 0.4, 0.3], "range_without_RPBE": [0.5, 0.4, 0.3]}}, "backward": {"rev-vdW-DF2_zero_point_change_to_the_top_eV": -0.04, "rev-vdW-DF2_prefactor_over_the_top_at_300_°C_per_s": "2.9e+12", "log10_rate_constant_per_s": {"rev-vdW-DF2": [9.7, 10.2, 10.6], "r²SCAN+rVV10": [10.3, 10.7, 11.0], "optB88-vdW": [9.3, 9.9, 10.3], "RPBE": [7.5, 8.4, 9.0], "range": [2.8, 2.3, 2.0], "range_without_RPBE": [1.0, 0.8, 0.7]}}}, "in_rev-vdW-DF2": {"apart": {"Al(CH3CH(CH2)CH3)(Cp)*": "Al to 3 Al and 1 Ta; C to 1 Al", "Al(Cp)*": "Al to 4 Al and 1 Ta", "CH3CH(CH2)CH3*": "C to 1 Al"}, "along_the_path": {"before": {"eV_against_the_top_on_the_structures_mesh": -0.36, "parting_Al1–C2_Å": 2.62, "bonded": "Al to 3 Al and 1 Ta; C to 1 Al"}, "top": {"eV_against_the_top_on_the_structures_mesh": 0.0, "parting_Al1–C2_Å": 3.72, "bonded": "Al to 4 Al and 1 Ta; C to 2 Al"}, "after": {"eV_against_the_top_on_the_structures_mesh": -0.36, "parting_Al1–C2_Å": 4.73, "bonded": "Al to 4 Al and 1 Ta; C to 1 Al"}}, "at_the_top": {"bonds_to_the_slab_Å": {"Al1–Al(s)": [2.5, 2.87, 2.92, 3.09], "Al1–Ta(s)": [2.6], "C2–Al(s)": [2.26, 2.27]}, "own_bonds_Å": {"C2–C5": 1.54, "C5–C7": 1.53, "C5–C11": 1.53, "Al1–C17": 2.14, "C15–C17": 1.45, "C17–C19": 1.44, "C19–C21": 1.4, "C15–C23": 1.4, "C21–C23": 1.44}, "bader_charge_e": "not given, as its basins were doubtful", "work_function_eV": {"clean": 4.01, "with_it": 3.7}, "d_band_centre_of_the_bonded_atoms_when_clean_eV": 0.47, "largest_move_of_a_slab_atom_Å": 0.57, "wavenumbers_cm-1": "130i 39 51 56 57 69 79 135 140 148 188 206 211 241 251 252 301 374 386 399 497 579 596 733 742 762 798 816 817 848 872 897 930 938 962 974 992 1015 1044 1053 1096 1117 1152 1157 1236 1296 1309 1314 1341 1356 1361 1366 1395 1425 1434 1441 1444 1450 2836 2848 2900 2902 2914 2963 2979 2988 2993 3084 3105 3113 3121 3130", "structure_Å": "Al1 0.00 0.00 1.20; C2 -1.58 3.29 1.91; H3 -2.66 3.43 2.16; H4 -1.47 2.23 2.21; C5 -0.70 4.22 2.76; H6 0.14 4.59 2.12; C7 -1.48 5.45 3.21; H8 -1.89 6.01 2.35; H9 -0.83 6.15 3.78; H10 -2.32 5.17 3.86; C11 -0.08 3.48 3.94; H12 -0.86 3.10 4.63; H13 0.52 2.62 3.60; H14 0.59 4.13 4.52; C15 -0.48 -1.94 2.84; H16 0.48 -2.43 2.94; C17 -0.75 -0.54 3.13; H18 -0.11 0.08 3.76; C19 -2.17 -0.36 3.01; H20 -2.71 0.56 3.20; C21 -2.74 -1.57 2.60; H22 -3.80 -1.77 2.47; C23 -1.70 -2.55 2.49; H24 -1.84 -3.61 2.30; Ta(s) -0.74 0.04 -1.29; Al(s) 1.49 -1.53 -1.03; Al(s) -0.40 2.61 0.10; Al(s) -0.93 -2.49 0.00; Al(s) 2.05 1.18 0.40; Al(s) -2.48 4.24 0.07"}}, "notes": ["Whatever has over nine atoms other than H is in a wider cell than the rest. Each energy is taken against its own cell's clean slab."], "run_times": ["a search for a fragment's poses with the learned potential PET-MAD (136 atoms): 1,475 s on 16 vCPUs (AMD EPYC).", "a search for a step's saddles with the learned potential PET-MAD (136 atoms): 2,272 s on 16 vCPUs (Intel Xeon).", "rev-vdW-DF2 search for a saddle and its ends in our DFT code, with the learned potential PET-MAD choosing the steps, 4 runs (136 atoms): 723 to 4,418 s each on 16 vCPUs (AMD EPYC, Intel Xeon).", "rev-vdW-DF2 relaxation of a slab in our DFT code (112 atoms): 74 s on 16 vCPUs (AMD EPYC).", "rev-vdW-DF2 single point on a slab in our DFT code, with a search for lower electronic states, 3 runs (112 to 136 atoms): 42 to 740 s each on 16 vCPUs (AMD EPYC, Intel Xeon).", "r²SCAN+rVV10 single point on a slab in our DFT code, with a search for lower electronic states, 2 runs (112 to 136 atoms): 249 to 257 s each on 16 vCPUs (AMD EPYC).", "optB88-vdW single point on a slab in our DFT code, with a search for lower electronic states, 2 runs (112 to 136 atoms): 103 to 131 s each on 16 vCPUs (AMD EPYC).", "RPBE single point on a slab in our DFT code, with a search for lower electronic states, 2 runs (112 to 136 atoms): 89 to 92 s each on 16 vCPUs (AMD EPYC, Intel Xeon).", "searches for saddles and their ends with a learned potential, and not DFT (136 atoms): 24 s on one shared H100.", "rev-vdW-DF2 force constants of an adsorbate by finite differences in our DFT code, 4 runs (136 atoms): 1,578 to 2,607 s each on 16 vCPUs (AMD EPYC, Intel Xeon)."]}